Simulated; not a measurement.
{"film": "amorphous Ga–Zn oxide (Ga:Zn = 2:1)", "defect": "an oxygen vacancy", "method": "Plane-wave PAW DFT in VASP 6.6.1, with the potentials In_d, Ga_d_GW, Zn, O and H, at 450 eV, in a periodic amorphous cell of about 72 metal atoms, made self-consistent at the one k-point (¼, ¼, ¼). Each run begins with a rough one in PBEsol, which in a charged cell gives a BRMIX warning, as it starts from neutral atoms. Every run is a single point at a structure that r²SCAN relaxed in our DFT code, in a cell that a learned potential had quenched. A defect's structure is a minimum from a search about one site. It needn't be the lowest there, nor its charge the stable one. The cell has one defect for about 100 O, and a uniform background cancels any charge. Its O are matched to the perfect film's by the least movement, which also names any vacant site, and a distance from the defect is from the nearest of that site and its H. r²SCAN and LAK are meta-GGAs, and HSE06 is a screened hybrid. A shift is a core electron's binding energy, as XPS sees it, less its element's mean in the perfect cell. An initial-state shift has no hole, and is that of the depth of r²SCAN's 1s level, for the metals too. A shift with the hole comes from the cost in total energy of taking an electron from one atom's O 1s, In 3d, Ga 2p or Zn 2p shell and out of the cell, while the valence electrons relax, without spin, and the atoms and the other core electrons are held. That cost less the 1s level's depth is set against its mean over eight O, or two atoms of that metal, drawn at random from the perfect cell, and the difference is added to the initial-state shift. A defect's cell is aligned with the perfect one on the levels of the half of the atoms that lie furthest from the defect. The atoms described are any hydroxyl's O, the nearest metal to any H on metal and, where electrons are trapped, the nearby metal or pair of metals whose spheres gain most s electrons in r²SCAN. Beside an H, those must also match the metals that hold the electrons in our DFT code. If that leaves no O or no metal, the most changed one is added, which is that within 4 Å whose 1s level the defect moves most, up or down. In, Ga and Zn count as bonded to O within 2.65, 2.35 and 2.5 Å, and to H within 2.45, 2.2 and 2.25, and H to O within 1.3.", "film's_making": "The film is modelled by 8 cubic, periodic and stoichiometric cells of 168 atoms, with no surface and no hydrogen of their own. A learned potential cooled each from a melt, at 10 K/ps from 1,900 to 700 K, at no pressure. r²SCAN relaxed the cells to zero pressure, though a cube keeps a shear stress of about 1 GPa, and aged them: it put a vacancy (neutral, and +2) or a proton at each O, or a hydride beside each metal atom, relaxed, undid that and relaxed again, and kept any form that was over 0.04 eV lower with no O–O or metal–metal bond. A wider search can still find lower ones. A sputtered or ALD film isn't made so, and its structure may differ.", "known_errors": "An initial-state shift can have the wrong sign beside a defect: in our first 450 or so defects, r²SCAN's hole added 0.4 to 1.0 eV at a hydroxyl, and took 0.3 to 1.0 eV from a metal with trapped electrons, 0.2 ± 0.1 from a hydride's metal and 0.1 ± 0.2 from an O beside a vacancy. Beside a charged defect that was alone, with no free carriers, the shifts would be roughly 0.2 eV higher for each positive charge and lower for each negative one, which can be 100% of them, and that isn't added. The few drawn atoms leave the zero of the shifts with a hole unsure by about 0.04 eV, or 8% of a shift of 0.5 eV. In five defects' cells, a cutoff of 600 eV or four k-points moved r²SCAN's shifts by at most 0.01 eV, or 2% of their mean size. Between gases, such shifts were within about 5% of those of PySCF with all electrons, though each metal had only two or three gases. No larger cell was tried, and no second code has repeated a film.", "lab_check": "Against hydroxyls' measured O 1s shifts in eight crystalline hydroxides and oxyhydroxides, r²SCAN's were 14% (0.16 eV) off on average, mostly too small, which passes our bar of 25%. LAK's and HSE06's were 12% off. In amorphous InGaZnO₄, ZnGa₂O₄ and ZnAl₂O₄, seven separations of O 1s from a metal's line, less the same in that metal's own oxide, were 92% (0.23 eV) off in r²SCAN, which misses that bar, though the sources themselves scatter by 0.1 to 0.3 eV. The shifts of metal–metal bonds in GaSe and InSe had the right sign and were 33% too small, but are too few for a test. No shift at a vacancy or a hydride was checked.", "series": "XPS shifts: oxygen vacancies in amorphous Ga–Zn oxide (Ga:Zn = 2:1)", "cell": {"name": "cell 5, site 152", "atoms_with_no_defect": "Ga48 Zn24 O96", "side_Å": 12.79, "film's_density_g/cm³": 5.08}, "charge": "0", "metals_about_the_vacant_site_in_the_perfect_film": "Ga2Zn", "atoms_within_4_Å_of_the_defect_or_described_below,_by_their_numbers_in_this_cell,_xyz_in_Å": "the vacant site: 0.00 0.00 0.00; Ga 12: 0.69 0.62 -1.19; Ga 10: 0.62 -0.38 1.39; Zn 48: -1.46 0.49 0.33; O 81: 2.51 0.55 -0.95; O 113: -0.69 -1.54 2.17; O 144: 0.56 2.44 -1.41; O 86: 0.12 -0.04 -2.88; O 164: -2.82 -1.04 0.14; O 124: 1.88 -1.68 1.65; O 128: 0.97 0.83 2.77; O 131: -2.30 1.91 -0.73; O 89: -1.89 1.43 2.03; Zn 58: -1.74 -0.64 -3.18; O 151: 2.24 2.81 1.05; Ga 0: -1.24 3.25 -1.49; Zn 49: 0.94 2.81 2.49; Zn 65: -2.59 -1.75 2.32; Ga 30: 0.55 -2.86 2.67", "atoms": [{"line": "O 1s of atom 144", "is": "the most changed O within 4 Å", "neighbours_(and_how_many_O_each_metal_has)": "Ga at 1.83 Å (3 O), Ga at 1.98 Å (5 O), Ga at 2.07 Å (5 O)", "from_the_defect_Å": 2.87, "in_the_perfect_film": "Ga at 1.82 Å (4 O), Ga at 1.97 Å (5 O), Ga at 2.11 Å (5 O), Ga at 2.24 Å (5 O)", "moved_from_there_Å": 0.15, "initial-state_shift_in_r²SCAN_eV": -0.51, "of_which_the_change_from_the_perfect_film_eV": -0.16, "shift_with_the_hole_eV": {"r²SCAN": -0.73, "LAK": -0.76, "HSE06": -0.73}}, {"line": "Ga 2p of atom 10", "is": "a metal with a share of the trapped electrons", "neighbours": "O at 1.83, 1.86 and 1.91 Å; nearest metal Zn at 2.49 Å", "from_the_defect_Å": 1.57, "in_the_perfect_film": "O at 1.81, 1.81, 1.84 and 1.88 Å; nearest metal Ga at 2.71 Å", "moved_from_there_Å": 0.25, "s_electrons_gained_in_r²SCAN": 0.06, "initial-state_shift_in_r²SCAN_eV": 0.27, "of_which_the_change_from_the_perfect_film_eV": 0.56, "shift_with_the_hole_eV": {"r²SCAN": -0.25, "LAK": -0.25, "HSE06": -0.24}}, {"line": "Zn 2p of atom 48", "is": "a metal with a share of the trapped electrons", "neighbours": "O at 1.96, 2.00 and 2.05 Å; nearest metal Ga at 2.49 Å", "from_the_defect_Å": 1.58, "in_the_perfect_film": "O at 1.94, 1.95, 1.96 and 2.03 Å; nearest metal Zn at 2.90 Å", "moved_from_there_Å": 0.37, "s_electrons_gained_in_r²SCAN": 0.05, "initial-state_shift_in_r²SCAN_eV": 1.1, "of_which_the_change_from_the_perfect_film_eV": 1.19, "shift_with_the_hole_eV": {"r²SCAN": 0.37, "LAK": 0.37, "HSE06": 0.34}}], "other_atoms_within_4_Å": {"columns": "the atom (and its neighbours), its distance from the defect in Å, its initial-state shift in r²SCAN, and the change in that from the perfect film, in eV", "rows": ["Ga 12 (3 O, was 4 O) 1.51 0.31 0.62", "O 81 (Ga2Zn) 2.74 0.09 0.09", "O 113 (Ga2Zn) 2.75 -0.16 0.15", "O 86 (Ga2Zn) 2.88 0.38 0.04", "O 164 (Ga2Zn2) 3.01 0.36 0.03", "O 124 (Ga3) 3.01 -0.57 0.12", "O 128 (Ga2Zn) 3.05 -0.02 0.02", "O 131 (GaZn2) 3.07 -0.27 -0.13", "O 89 (GaZn2) 3.13 -0.34 0.04", "Zn 58 (4 O) 3.69 0.02 0.03", "O 151 (GaZn2) 3.74 -0.22 0.02", "Ga 0 (5 O) 3.79 0.06 -0.11", "Zn 49 (4 O) 3.87 0.07 0.04", "Zn 65 (4 O) 3.89 0.50 -0.06", "Ga 30 (5 O) 3.95 -0.09 0.07"]}, "initial-state_shifts_in_r²SCAN_of_the_cell's_95_O": {"mean_change_from_the_perfect_film_of_the_10_within_4_Å_eV": 0.02, "greatest_eV": {"here": 0.9, "at_the_same_sites_in_the_perfect_film": 0.9}, "number_over_+0.8_eV": {"here": 1, "at_the_same_sites_in_the_perfect_film": 1}}, "mean_seconds_for_one_hole_on_16_vCPUs,_with_the_last_two_starting_from_r²SCAN's_orbitals": {"the start in PBEsol": 282, "r²SCAN": 361, "LAK": 389, "HSE06": 3077}, "run_times": ["r²SCAN ground state, with core levels and field gradients, in VASP, 2 runs (167 to 168 atoms): 476 to 681 s each on 16 vCPUs (AMD EPYC).", "single points with a core hole in r²SCAN, then LAK, then HSE06, in VASP, 3 runs (167 atoms): 3,462 to 4,531 s each on 16 vCPUs (AMD EPYC, Intel Xeon).", "LAK ground state, with core levels and field gradients, in VASP (167 atoms): 693 s on 16 vCPUs (AMD EPYC).", "HSE06 ground state, with core levels and field gradients, in VASP (167 atoms): 2,795 s on 16 vCPUs (AMD EPYC)."]}